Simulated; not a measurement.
{"step": "SiH3OC(CH3)(CHC(CH3)(O))* → acac* + SiH3*", "abbreviations": {"acac": "acetylacetonate, C5H7O2"}, "face": "Ir(111)", "about": "Part of a network of reactions for the thermal atomic layer deposition of Ir on itself. The slab was cut from the crystal at rev-vdW-DF2's lattice (a = 3.859 Å), and is 11.1 Å thick, with its lowest 67% of atoms held. In rev-vdW-DF2's tests of this slab with Cl, CO and an adatom, a finer k-mesh than the energies' moved an energy of adsorption by up to 0.02 eV (1.0%), a wider cell (where the site was the same) by 0.05 eV (2.3%), and more held layers by 0.06 eV (2.9%), where the percentages are of those energies' mean size.", "method": "Plane-wave PAW DFT in our DFT code. rev-vdW-DF2 made the structures and vibrations, from starts that learned potentials proposed, and r²SCAN+rVV10, optB88-vdW and RPBE are single points on those structures. optB88-vdW is close kin to rev-vdW-DF2, so their agreement shows little, and RPBE has no dispersion, so it binds large fragments too weakly. A star marks what is adsorbed. Each fragment is alone in its cell on a clean face, where a film that grows is crowded and rough. Energies are electronic, with no zero-point energy unless they say so. The slab is Ir96, with its lowest 64 atoms held, in a cell of 1.03 nm² by 32.5 Å, with a dipole correction. Its k-mesh is 2×2 shifted for structures and 3×3 shifted for energies, which are extrapolated from a Gaussian smearing of 0.2 eV. Each energy had a search for lower electronic states. rev-vdW-DF2's also tested for a magnet, and the other methods have spin only where it found one. Wavenumbers are with the slab held still, so by the reduced mass the stretch of a bond to one of its atoms is too low, by up to about half where that atom is much the lighter. Reactants and products are each at their lowest found, and apart, from runs that aren't among those timed here. For a metal complex that any cycle doses, a whole silane, H2, O2, O3 and N2O, that is only among the forms in which it lands from the gas. Free molecules and solids were relaxed in rev-vdW-DF2 too, in cells and meshes of their own, and each method has one cutoff for them and the slab. Atoms count as bonded within 1.22 times the sum of their covalent radii plus 0.1 Å, and hollows of different stacking aren't told apart.", "search": "The learned potential PET-MAD began 36 scans and 80 guesses with the bonds half made, and refined the lowest. Another learned potential climbed from 32 copies of the lowest tops. A second search began from a low pose of SiH3OC(CH3)(CHC(CH3)(O))* that DFT had relaxed, and DFT also tried pulling that apart. DFT tried 4 of the lowest paths, and a lower one may exist. Moves between sites and conformers are taken to be faster than the step. One calculator jumped between all these structures, which is the likely cause of any warning on its trajectory's energy.", "known_errors": ["Against 15 barriers of small molecules on Ru, Rh, Ir and NiAl, derived from measurements (three are those of functionals that match molecular beams, one of them RPBE), the mean absolute error was 0.41 eV (46% of the mean size) in rev-vdW-DF2, 0.50 (55%) in r²SCAN+rVV10, 0.35 (39%) in optB88-vdW and 0.16 (18%) in RPBE. On average rev-vdW-DF2 put the 7 from the gas 0.56 eV (77%) too low, the 5 splittings on the surface 0.29 eV (31%) too low and the 3 recombinations 0.28 eV (22%) too high. In rev-vdW-DF2, 29 differences between them of over 0.2 eV (0.87 on average) were 58% off, and 86% had the right sign. So rev-vdW-DF2 missed our pass mark (0.2 eV and 25%, with differences under 50% off and 85% right in sign). RPBE met it. Trends between faces are barely tested. No measured case had a halogen, a precursor or a large ligand, or was on Mo or a silicide.", "A random 162 steps were searched again on PET-MAD alone, about three times as hard and from another seed. In rev-vdW-DF2 its top was over 0.1 eV lower (about 14% of a typical barrier) in 24, and that much higher in 11. Only 10 of the lower ones were converged saddles that lead to the products, and those were at most 0.5 eV lower.", "As a test of the program alone, VASP made r²SCAN+rVV10 single points on the same structures for 1099 steps of smaller fragments without spin. Its barriers differed from our DFT code's by a mean 0.004 eV (0.6% of their mean size), and by at most 0.03."], "outcome": "On the lowest proposed path DFT couldn't converge this step's saddle, so the barrier is only an estimate, which may be too high or too low. The top is no stationary point: DFT relaxed it with its reacting coordinates held where PET-MAD's path was highest, and with springs on any other bond within the adsorbate that was about to part. ", "reaction_energy_eV": {"rev-vdW-DF2": -0.54, "r²SCAN+rVV10": -0.57, "optB88-vdW": -0.45, "signs": "agree"}, "in_rev-vdW-DF2": {"apart": {"SiH3OC(CH3)(CHC(CH3)(O))*": "O to 1 Ir (×2); C to 1 Ir (×2)", "acac*": "O to 1 Ir (×2); C to 1 Ir (×2)", "SiH3*": "Si to 1 Ir"}, "at_the_top": {"bonds_to_the_slab_Å": {"O6–Ir(s)": [2.12]}, "own_bonds_Å": {"C1–C5": 1.49, "C5–O6": 1.26, "C5–C7": 1.44, "C7–C9": 1.37, "C9–C10": 1.49, "C9–O14": 1.35, "O14–Si15": 1.67, "Si15–H16": 1.49, "Si15–H17": 1.48, "Si15–H18": 1.49}, "bader_charge_e": 0.07, "bader_charges_e": {"C1": -0.01, "C5": 0.82, "O6": -1.08, "C7": -0.03, "C9": 0.56, "C10": 0.03, "O14": -1.36, "Si15": 2.8}, "work_function_eV": {"clean": 5.75, "with_it": 3.83}, "d_band_centre_of_the_bonded_atoms_when_clean_eV": -2.13, "largest_move_of_a_slab_atom_Å": 0.1, "wavenumbers_cm-1": "17i 22 34 46 75 95 95 117 152 161 182 212 229 273 361 418 479 523 571 601 692 709 751 784 886 926 931 936 979 986 991 994 1013 1185 1280 1312 1331 1369 1386 1398 1404 1413 1477 1572 2171 2179 2216 2857 2890 2916 2966 3033 3051 3082"}}, "notes": ["SiH3OC(CH3)(CHC(CH3)(O))* is taken as it lands from the gas, with no full bond from its Si to the slab. A form with one may be much lower, and may be the one in which it lands on another face.", "Past the top further bonds part, to give acac* + SiH* + 2 H*, so the path doesn't end at the equation's products, and any backward rate follows only from detailed balance.", "In RPBE the reactant lies above the free molecule at this structure, so that method's rates here mean little.", "In RPBE the top lies below the reactants or the products, so the barrier is only the rise to the higher of those."], "doubts": ["Some of these results are doubtful; see the notes after them."], "notes_on_the_results": {"doubts": ["On PET-MAD the molecule broke as it landed in 53 of 64 tries, so it probably also has a faster way to split than this one."]}, "run_times": ["a search for a fragment's poses with the learned potential PET-MAD (114 atoms): 921 s on 16 vCPUs (AMD EPYC).", "a search for a step's saddles with the learned potential PET-MAD, 2 runs (114 atoms): 1,318 to 3,962 s each on 16 vCPUs (AMD EPYC).", "rev-vdW-DF2 search for a saddle and its ends in our DFT code, with the learned potential PET-MAD choosing the steps, 2 runs (114 atoms): 3,060 to 10,794 s each on 16 vCPUs (AMD EPYC).", "rev-vdW-DF2 relaxation of a slab in our DFT code (96 atoms): 58 s on 16 vCPUs (AMD EPYC).", "rev-vdW-DF2 single point on a slab in our DFT code, with a search for lower electronic states, 3 runs (96 to 114 atoms): 35 to 713 s each on 16 vCPUs (AMD EPYC).", "r²SCAN+rVV10 single point on a slab in our DFT code, with a search for lower electronic states, 2 runs (96 to 114 atoms): 256 to 346 s each on 16 vCPUs (AMD EPYC).", "optB88-vdW single point on a slab in our DFT code, with a search for lower electronic states, 2 runs (96 to 114 atoms): 82 to 138 s each on 16 vCPUs (AMD EPYC).", "RPBE single point on a slab in our DFT code, with a search for lower electronic states, 2 runs (96 to 114 atoms): 69 to 135 s each on 16 vCPUs (AMD EPYC).", "searches for saddles and their ends with a learned potential, and not DFT (114 atoms): 47 s on one shared H100.", "rev-vdW-DF2 force constants of an adsorbate by finite differences in our DFT code, 3 runs (114 atoms): 866 to 1,062 s each on 16 vCPUs (AMD EPYC)."]}